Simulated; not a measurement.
{"formula": "Cs2V2O6·H2O", "space_group": "Pbcm", "property": "band gap", "method": {"name": "HSE06, without phonons or spin–orbit coupling, but for the values that name the coupling", "program": "dft"}, "notes": ["Coordinates of k are in the reciprocal axes of the conventional cell."], "structure": {"cell": {"a": 5.704, "b": 18.225, "c": 9.018}, "sites": [["Cs", "4d", 0.0811, 0.2009, 0.25], ["Cs", "4d", 0.0869, 0.4672, 0.25], ["V", "8e", 0.3941, 0.6619, 0.5627], ["O", "4c", 0.7087, 0.25, 0], ["O", "4d", 0.2916, 0.8493, 0.25], ["O", "4d", 0.3806, 0.0518, 0.25], ["O", "8e", 0.2815, 0.5976, 0.0443], ["O", "8e", 0.3202, 0.1589, 0.5562], ["H", "8e", 0.4781, 0.0656, 0.1654]], "relaxed_in": "r²SCAN", "starting_structure": "a measured one from the Crystallography Open Database"}, "values": {"band_gap_eV": 4.7, "gap_type": "direct", "valence_top_at": "zone-boundary point k = (0.5, 0, 0)", "conduction_bottom_at": "zone-boundary point k = (0.5, 0, 0)", "least_direct_gap_eV": 4.7, "band_gap_with_spin_orbit_eV": 4.7}, "ground_state": {"method": "r²SCAN", "program": "dft", "energy_above_hull_meV_per_atom": 1, "band_gap_eV": 3.46, "magnetic_order": "none"}, "notes_on_the_results": {"notes": ["The conduction bands are as low at Γ, to within 0.01 eV.", "Spin–orbit coupling doesn't change the gap in r²SCAN on this structure, and so is taken not to change HSE06's."], "on_the_method": {"known_error": "In our tests on 35 oxides of early transition metals to which it gave over 4 eV, HSE06's gap was always wider than the measured one, mostly an edge of absorption, by 1.0 eV on average."}}, "run_times": {"this_property": ["HSE06 single point with band energies (52 atoms, 6 k-points, bands at 7 k-points): 41 s on 32 vCPUs (AMD EPYC).", "r²SCAN+SOC single point with band energies (52 atoms, 12 k-points, with a search for the band edges over many further k-points): 27 s on 16 vCPUs (AMD EPYC).", "Together these used 29 vCPU-minutes.", "Of these, the runs added for a study of the band edges with spin–orbit coupling (methods run: r²SCAN+SOC) used 7.2 vCPU-minutes.", "A calculation may also rest on runs that weren't added for it."]}}